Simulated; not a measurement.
{"formula": "CrPd2Ag", "space_group": "P4/mmm", "property": "plasma frequency and Fermi velocity", "method": {"name": "r²SCAN", "program": "The DFT code and BoltzTraP2 26.3.1", "known_error": "In our tests on 28 metals, its plasma frequencies missed the measured ones by 13% in the median and were mostly too high, most of all in the magnets Fe and FeSn, at 1.7 and 2.6 times the measured."}, "notes": ["BoltzTraP2 interpolated the bands from 405 irreducible k-points. The sums over the Fermi surface are at 300 K, without spin–orbit coupling. The plasma frequency is Drude's, unscreened. All electrons are taken to have one mean free path λ, which isn't calculated. Correlations that make electrons heavier are left out.", "These are the figures of the magnetic order that is given, and can change much with that order.", "The remaining notes are on the crystal's structure and ground state.", "r²SCAN puts the magnetic metals Cr, Fe and Co too low in energy beside many of their compounds, so one that has been made can seem unstable, most of all where that element is among its competing phases.", "r²SCAN can give a metal moments that are too large, or that the real one lacks, and can choose the wrong order."], "structure": {"cell": {"a": 4.039, "c": 3.78}, "sites": [["Cr", "1a", 0, 0, 0], ["Pd", "2e", 0, 0.5, 0.5], ["Ag", "1c", 0.5, 0.5, 0]], "relaxed_in": "r²SCAN", "starting_structure": "a calculated one from the Alexandria database"}, "values": {"plasma_frequency_eV": 4.66, "rms_fermi_velocity_1e5_m_per_s": 4.63, "resistivity_times_mean_free_path_1e-16_ohm_m2": 11.4, "lowest_plasma_frequency_eV": 4.41, "highest_plasma_frequency_eV": 4.78, "resistivity_times_mean_free_path_along_best_axis_1e-16_ohm_m2": 10.7, "resistivity_times_mean_free_path_along_worst_axis_1e-16_ohm_m2": 13.1}, "ground_state": {"method": "r²SCAN", "program": "dft", "energy_above_hull_meV_per_atom": 41, "magnetic_order": "antiferromagnetic"}, "notes_on_the_results": {"notes": ["The plasma frequency is 4.78 eV in the ab plane and 4.41 along c, with a root mean square of 4.66. On their own k-mesh, these sums have 0.60 states per eV and atom at the Fermi level.", "The resistivity times λ is 10.7 × 10⁻¹⁶ Ω m² in the ab plane and 13.1 along c, with a harmonic mean of 11.4."]}, "run_times": {"this_property": ["r²SCAN single point with band energies, 5 runs (8 atoms, 9×9×9 k-mesh, spin-polarised): from 9 s (bands at 66 k-points) to 22 s (bands at 320 k-points) on 16 vCPUs, summing to 78 s.", "BoltzTraP2, band interpolation and Boltzmann transport, 3 runs (8 atoms, 18 bands): from 12 s (150 irreducible k-points) to 17 s (66 irreducible k-points) on 4 vCPUs (AMD EPYC), summing to 44 s.", "Together these used 24 vCPU-minutes."]}}